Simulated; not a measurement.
{"formula": "RbAg2AsS4", "space_group": "I-42m", "property": "band gap", "method": {"name": "HSE06, without phonons or spin–orbit coupling, but for the values that name the coupling", "program": "dft", "known_error": "In our tests on 80 compounds of Cu or Ag, HSE06 missed the measured gap by 0.35 eV on average, and was usually too narrow."}, "notes": ["Coordinates of k are in the reciprocal axes of the conventional cell."], "values": {"band_gap_eV": 1.7, "gap_type": "indirect", "valence_top_at": "zone-boundary point k = (0, 0, 1)", "conduction_bottom_at": "Γ", "least_direct_gap_eV": 2.09, "least_direct_gap_at": "zone-boundary point k = (0, 0, 1)", "band_gap_with_spin_orbit_eV": 1.7}, "structure": {"cell": {"a": 6.754, "c": 8.339}, "sites": [["Rb", "2a", 0, 0, 0], ["Ag", "4d", 0, 0.5, 0.25], ["As", "2b", 0, 0, 0.5], ["S", "8i", 0.1877, 0.1877, 0.3512]], "relaxed_in": "r²SCAN+rVV10", "starting_structure": "a calculated one from the Open Quantum Materials Database"}, "ground_state": {"method": "r²SCAN+rVV10", "program": "dft", "energy_above_hull_meV_per_atom": 0, "band_gap_eV": 0.97, "magnetic_order": "none"}, "notes_on_the_results": {"notes": ["Spin–orbit coupling doesn't change the gap in r²SCAN on this structure, and so is taken not to change HSE06's."]}, "run_times": {"this_property": ["HSE06 single point with band energies (8 atoms, 5×5×5 k-mesh, bands at 3 k-points): 39 s on 16 vCPUs (Intel Xeon).", "r²SCAN single point, 2 runs (8 atoms): 9 s (75 k-points) and 14 s (192 k-points) on 4 vCPUs (Intel Xeon).", "r²SCAN single point with band energies, 2 runs (8 atoms, 75 k-points): 12 s (bands at 13 k-points) and 20 s (bands at 59 k-points) on 4 vCPUs (Intel Xeon).", "r²SCAN+SOC single point with band energies (8 atoms, 75 k-points, with a search for the band edges over many further k-points): 27 s on 16 vCPUs (Intel Xeon).", "Together these used 21 vCPU-minutes.", "Of these, the runs added for a study of the band edges with spin–orbit coupling (methods run: r²SCAN, r²SCAN+SOC) used 11 vCPU-minutes.", "A calculation may also rest on runs that weren't added for it."]}}